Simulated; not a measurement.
{"formula": "Ba(OH)Cl", "space_group": "Pnma", "property": "effective masses", "method": {"name": "r²SCAN without spin–orbit coupling or phonons, as the bare bands' conductivity masses, averaged over each edge's carriers at 300 K", "program": "The DFT code and BoltzTraP2 26.3.1", "known_error": "In our tests against HSE06 with spin–orbit coupling, r²SCAN's mean masses were 8% off for the electrons of 12 semiconductors and 13% off for the holes of nine, which were mostly too light."}, "notes": ["A carrier's mass is the harmonic mean over directions.", "The distance to the next band is the least at one k-point, among the states within 0.1 eV of the edge.", "Coordinates of k are in the reciprocal axes of the conventional cell.", "The remaining notes are on the crystal's structure and ground state.", "The gap in r²SCAN is typically 20 to 30% too narrow, by our tests."], "caution": "Some of these results are doubtful; see the notes after them.", "values": {"electron_mass_mₑ": 0.59, "electron_masses_by_direction_mₑ": {"along a": 0.53, "along c": 0.58, "along b": 0.68}, "electron_density_of_states_mass_mₑ": 0.59, "effective_density_of_conduction_states_at_300_K_per_cm3": 1.1e+19, "conduction_bottom_at": "Γ", "distance_to_the_next_conduction_band_eV": 0.29, "hole_mass_mₑ": 2.8, "hole_masses_by_direction_mₑ": {"along c": 2.2, "along b": 2.4, "along a": 5.3}, "hole_density_of_states_mass_mₑ": 8.8, "effective_density_of_valence_states_at_300_K_per_cm3": 6.6e+20, "valence_top_at": "near k = (0, 0.2, 0.33)", "distance_to_the_next_valence_band_eV": 0.0}, "structure": {"cell": {"a": 7.398, "b": 4.709, "c": 8.342}, "sites": [["Ba", "4c", 0.1886, 0.25, 0.1102], ["O", "4c", 0.3369, 0.25, 0.4281], ["H", "4c", 0.2106, 0.25, 0.4577], ["Cl", "4c", 0.493, 0.25, 0.8303]], "relaxed_in": "r²SCAN", "starting_structure": "a calculated one from the Materials Project"}, "ground_state": {"method": "r²SCAN", "program": "dft", "energy_above_hull_meV_per_atom": 0, "magnetic_order": "none"}, "notes_on_the_results": {"notes": ["HSE06 puts the valence top at Γ, so the holes' masses may differ from these."]}, "run_times": {"this_property": ["r²SCAN single point with band energies, 6 runs (16 atoms, 45 k-points): from 10 s (bands at 45 k-points) to 16 s (bands at 255 k-points) on 16 vCPUs (AMD EPYC), summing to 71 s.", "r²SCAN single point with band energies (16 atoms, 45 k-points, bands at 1 k-point): 6 s on 4 vCPUs (AMD EPYC).", "BoltzTraP2, band interpolation and Boltzmann transport (16 atoms, 11 bands, 587 irreducible k-points): 21 s on 4 vCPUs (AMD EPYC).", "Together these used 21 vCPU-minutes."]}}